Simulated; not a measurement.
{"formula": "SrAlON", "space_group": "Pca2_1", "property": "elastic stiffness", "method": {"name": "r²SCAN, from the stresses under strains of about 1% with the atoms relaxed, at 0 K", "program": "dft", "known_error": "In our tests of r²SCAN on semiconductors and insulators without moments, the bulk modulus was typically 6% from the measured one (167 crystals), and the shear modulus 4%, mostly too high (57)."}, "notes": ["The constants are the independent ones, in Voigt's notation, with x along a and y in the plane of a and b.", "The first three moduli are a polycrystal's, as Hill's means of Reuss's and Voigt's bounds, and they give the sound speeds and the Debye temperature. The hydrostatic bulk modulus is a single crystal's, in the limit of zero pressure. The minimum conductivity is Cahill's estimate of what vibrations alone would carry in the same solid fully disordered, at high temperature, and isn't the crystal's.", "An elastically stable crystal can still have unstable vibrations.", "The remaining notes are on the crystal's structure and ground state.", "The gap in r²SCAN is typically 20 to 30% too narrow, by our tests."], "structure": {"cell": {"a": 5.831, "b": 7.338, "c": 5.32}, "sites": [["Sr", "4a", 0.0543, 0.1718, 0], ["Al", "4a", 0.086, 0.593, 0.0047], ["O", "4a", 0.0012, 0.1638, 0.4882], ["N", "4a", 0.1367, 0.5443, 0.3428]], "relaxed_in": "r²SCAN", "starting_structure": "a calculated one from the Open Quantum Materials Database"}, "values": {"bulk_modulus_GPa": 115, "shear_modulus_GPa": 54.8, "young_modulus_GPa": 142, "poisson_ratio": 0.29, "elastically_stable": true, "elastic_constants_GPa": {"C11": 185, "C12": 77.7, "C13": 82.5, "C22": 168, "C23": 59.7, "C33": 261, "C44": 51.7, "C55": 62.2, "C66": 38.3}, "density_g_per_cm3": 4.22, "hydrostatic_bulk_modulus_GPa": 114, "bulk_modulus_bounds_GPa": [114, 117], "shear_modulus_bounds_GPa": [52.9, 56.7], "universal_anisotropy_index": 0.39, "bulk_over_shear_modulus": 2.1, "young_moduli_along_x_y_z_GPa": [137, 132, 220], "linear_compressibilities_along_x_y_z_per_TPa": [2.85, 3.92, 2.03], "longitudinal_sound_speed_km_per_s": 6.68, "transverse_sound_speed_km_per_s": 3.6, "mean_sound_speed_km_per_s": 4.02, "debye_temperature_K": 494, "minimum_lattice_thermal_conductivity_W_per_m_K": 1.3}, "ground_state": {"method": "r²SCAN", "program": "dft", "energy_above_hull_meV_per_atom": 89, "magnetic_order": "none"}, "run_times": {"this_property": ["r²SCAN relaxation in a fixed cell for the elastic constants, 7 runs (16 atoms, 90 k-points): from 8 s (1 step) to 19 s (5 steps) on 16 vCPUs (AMD EPYC), summing to 1.9 min."]}}